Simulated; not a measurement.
{"formula": "LuWO4", "space_group": "I4_1/a", "property": "electronic permittivity and Born charges", "method": {"name": "HSE06 perturbation theory, with the ions held, on the structure from r²SCAN+U (U = 3 eV on W), in its magnetic order and averaged over that order's domains", "program": "dft", "known_error": "In our tests of HSE06 on 15 magnetic insulators, beside four in which it gave no value or didn't finish, the electronic permittivity was typically 6% from the measured one, and no crystal's mean error was much over 10%, except in two compounds of Eu, whose values were 20 and 51% too high, but no tested crystal had a moment on a 4d or 5d metal."}, "notes": ["The indices and the reflectance, at normal incidence, hold well below the gap and above the vibrations, and the polarisability is by Clausius and Mossotti's relation. A single permittivity is a mean over directions, and the single index and the reflectance follow from the mean electronic permittivity. The principal indices are listed lowest first, and the birefringence is their spread.", "Tensors have x along a and y in the plane of a and b, and a Born tensor is that of the atom at its site's listed position, with a row for each direction of the field.", "The values leave out spin–orbit coupling.", "The remaining notes are on the crystal's structure and ground state.", "The gap in r²SCAN+U may be too narrow, but a U on Mo or W can also open a gap in a crystal that is really a metal.", "The magnetic orders were compared without spin–orbit coupling, which is strong on W, and can change which is lowest.", "r²SCAN+U can choose the wrong magnetic order, or give one to a crystal that really has none.", "A U can give moments to a compound with one d electron that really has none, as it does the metal SrVO₃, and VO₂, whose ions really pair."], "caution": "Some of these results are doubtful; see the notes after them.", "values": {"electronic_permittivity": 4.55, "refractive_index": 2.13, "principal_refractive_indices": [2.123, 2.137, 2.137], "birefringence": 0.014, "reflectance_below_the_gap": 0.131, "electronic_polarisability_Å3_per_formula_unit": 9.3, "electronic_permittivity_tensor": [[4.57, 0, 0], [0, 4.57, 0], [0, 0, 4.51]], "born_charges_e": [{"site": "Lu", "mean": 4.2, "tensor": [[4.42, 0.18, 0], [-0.18, 4.42, 0], [0, 0, 3.77]]}, {"site": "W", "mean": 5.24, "tensor": [[5.16, -0.15, 0], [0.15, 5.16, 0], [0, 0, 5.39]]}, {"site": "O", "mean": -2.36, "tensor": [[-2.22, -0.89, 0.44], [-0.87, -2.57, 0.61], [0.58, 0.87, -2.29]]}]}, "structure": {"origin_choice": 2, "cell": {"a": 5.154, "c": 10.831}, "sites": [["Lu", "4a", 0, 0.25, 0.125], ["W", "4b", 0, 0.25, 0.625], ["O", "16f", 0.1808, 0.0095, 0.2913]], "relaxed_in": "r²SCAN+U (U = 3 eV on W)", "starting_structure": "a calculated one from the Alexandria database"}, "ground_state": {"method": "r²SCAN+U", "program": "dft", "energy_above_hull_meV_per_atom": 38, "magnetic_order": "antiferromagnetic"}, "notes_on_the_results": {"notes": ["The structure's stability wasn't tested in HSE06. In r²SCAN+U a vibration at Γ is imaginary, at 61i cm⁻¹.", "The remaining notes are on the crystal's structure and ground state.", "Another structure of this formula, one from the Materials Project in space group P2/c, lies 29 meV per atom below the crystal."]}, "run_times": {"this_property": ["HSE06 single point (24 atoms, 18 k-points, spin-polarised): 7.3 min on 16 vCPUs (Intel Xeon).", "HSE06 DFPT permittivity and Born charges with their ground state (24 atoms, 18 k-points, further k-points of its own for the field's response, spin-polarised): 8.8 min on 32 vCPUs (Intel Xeon).", "Together these used 6.7 vCPU-hours."]}}